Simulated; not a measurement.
{"formula": "Cs2CeAsS3Cl2", "space_group": "Pnma", "property": "orbital make-up of the electronic states", "method": {"name": "r²SCAN+rVV10, with Löwdin's projections of the states", "program": "our DFT code", "known_error": "In our tests on 61 crystals, our DFT code and VASP agreed within 0.05 eV on a centre and 1 point on a share nine times in ten, but another choice of orbitals often changes a share by 10 to 60% of itself, and typically moves a centre by 0.1 eV, or by 0.3 for an early metal's d and 0.7 for a metal's p."}, "notes": ["Our DFT code projects the states on free atoms' orbitals, made orthogonal by Löwdin's method, and our own script averages over energy, so counts and shares are approximate.", "A shell's centre is the mean energy of the middle 80% of its filled states, over all its element's atoms, and its marks are the means around their 10% and 90% points. Its count includes its share of the bonds, so a formally empty shell has one too.", "The shares of the highest filled and the lowest empty state are means over any states that are degenerate with them. Those within 0.3 eV can differ, since a flatter band nearby can outweigh that state.", "The rest of the states lies in shells that aren't named, such as most elements' outer s, or in no orbital, as between the atoms. Most metals' empty p shells aren't projected on, so their neighbours' counts and shares take in part of that weight.", "The empty d shell of Cs isn't projected on, so the other atoms' shares take in part of that weight.", "The d shell of Ce is wide enough to take in part of the neighbours' states, so its weight in the filled states can be too high.", "These states are calculated without spin–orbit coupling, which would split Ce 4f and Cs 5p.", "The remaining notes are on the crystal's structure and ground state.", "r²SCAN leaves the 4f electron of trivalent Ce at the Fermi level, which can make an insulator a metal. A partly filled 4f shell has several states in r²SCAN, and a calculation can end in one that is up to 0.1 eV per atom above the lowest.", "r²SCAN+rVV10 can choose the wrong magnetic order, or give one to a crystal that really has none."], "caution": "The crystal's structure or ground state is in some doubt; see the notes after the results.", "structure": {"cell": {"a": 17.655, "b": 6.579, "c": 9.362}, "sites": [["Cs", "4c", 0.0712, 0.25, 0.0415], ["Cs", "4c", 0.2797, 0.25, 0.3388], ["Ce", "4c", 0.4401, 0.25, 0.934], ["As", "4c", 0.1368, 0.25, 0.6282], ["S", "4c", 0.0914, 0.25, 0.4044], ["S", "8d", 0.062, 0.5049, 0.7007], ["Cl", "4c", 0.2787, 0.25, 0.9707], ["Cl", "4c", 0.3918, 0.25, 0.6411]], "relaxed_in": "r²SCAN+rVV10", "starting_structure": "a calculated one from the Materials Project"}, "values": {"filled_shells": {"Cs 5p": {"electrons_per_atom": 6.0, "centre_eV": -8.74, "lower_mark_eV": -9.1, "upper_mark_eV": -8.4}, "Ce 5d": {"electrons_per_atom": 1.6, "centre_eV": null, "lower_mark_eV": null, "upper_mark_eV": -1.9}, "Ce 4f": {"electrons_per_atom": 1.2, "centre_eV": -0.27, "lower_mark_eV": -2.4, "upper_mark_eV": 0.0}, "As 4s": {"electrons_per_atom": 1.7, "centre_eV": -11.31, "lower_mark_eV": -15.5, "upper_mark_eV": -4.1}, "As 4p": {"electrons_per_atom": 2.8, "centre_eV": null, "lower_mark_eV": null, "upper_mark_eV": -2.0}, "S 3p": {"electrons_per_atom": 4.6, "centre_eV": -3.08, "lower_mark_eV": null, "upper_mark_eV": -1.5}, "Cl 3p": {"electrons_per_atom": 5.6, "centre_eV": -3.49, "lower_mark_eV": -4.0, "upper_mark_eV": -2.9}}, "shares_within_0.3_eV_of_the_valence_band_top_percent": {"Ce 4f": 96, "S 3p": 1, "Cl 3p": 1, "Ce 5d": 1, "the rest": 1}, "shares_within_0.3_eV_of_the_conduction_band_bottom_percent": {"Ce 4f": 95, "S 3p": 2, "Ce 5d": 1, "As 4p": 1, "the rest": 1}, "shares_of_the_highest_filled_state_percent": {"Ce 4f": 96, "S 3p": 1, "Cl 3p": 1, "the rest": 1}, "shares_of_the_lowest_empty_state_percent": {"Ce 4f": 89, "As 4p": 3, "S 3p": 3, "Ce 5d": 2, "the rest": 2}, "other_spins_edge_below_the_valence_band_top_eV": 1.05, "other_spins_edge_above_the_conduction_band_bottom_eV": 0.51, "top_and_bottom_have_opposite_spins": false}, "ground_state": {"method": "r²SCAN+rVV10", "program": "our DFT code", "energy_above_hull_meV_per_atom": 9, "magnetic_order": "ferromagnetic", "kind_of_order_is_decided_in_this_method": false}, "notes_on_the_results": {"notes": ["Part of Ce 5d lies far down, among the s bands, which pull its lower mark down to −13.9 eV, and can pull its centre too, which comes out at −4.61 eV, so neither is given as a value.", "Part of As 4p lies far down, among the s bands, which pull its lower mark down to −12.9 eV, and can pull its centre too, which comes out at −5.40 eV, so neither is given as a value.", "Part of S 3p lies far down, among the s bands, which pull its lower mark down to −6.0 eV, so that isn't given as a value.", "Energies are from the valence-band top, and states are counted down to −12 eV, or −17 for Cs 5p, Ce 5d, As 4s, As 4p, S 3p and Cl 3p. A shell may have gaps between its marks, so its centre is a mean and needn't be a level. Weight in a distant band can pull a mark far out, and the centre too.", "The highest energy at which Cs 5p holds most of the states is −8.51 eV, and the next band begins 2.80 eV above that.", "The remaining notes are on the crystal's structure and ground state.", "The magnetic order is undecided, since the runs disagree on how the lowest states rank.", "The magnetic order is in doubt, since the runs that ranked the orders may have filled the orbitals differently.", "Beside the open 4f shell of trivalent Ce, the gap in r²SCAN+rVV10 usually opens at the 4f levels, and one of this size was typically a third of HSE06's in our tests."]}, "run_times": {"this_property": ["Our DFT code, r²SCAN+rVV10 single point with density of states (36 atoms, 45 k-points, 216-point k-mesh for the density of states, spin-polarised): 22 min on 16 vCPUs (AMD EPYC)."]}}